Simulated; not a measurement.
{"formula": "Sr2ScAlO5", "space_group": "Cmc2_1", "property": "phonon spectrum", "method": {"name": "harmonic phonons by finite displacements in r²SCAN", "program": "The DFT code for the forces and phonopy 4.13 for the interpolation, with our own scripts for the force constants and sums", "known_error": "In our tests of r²SCAN on insulators without moments, the highest optical frequency at Γ, without any longitudinal shift, was typically 1.3% from the measured one (91 crystals) and the entropy at 298 K 1.2% (62), with nine in ten within about 6 and 4%, but one soft polar mode was 30% too low."}, "notes": ["The force constants are from frozen waves at 6 distinct wavevectors, on a superlattice that is at least 6 Å across.", "The LO–TO splitting is from Born charges and ε∞ found by perturbation theory with r²SCAN.", "The optical frequencies at Γ are without the shift of the longitudinal modes.", "On a superlattice under 10 Å across the displacements may be off by 5% or more, since it has few of the long waves on which they rest.", "The sums over the modes are given whether or not the crystal survives to each temperature, and leave out anharmonicity and thermal expansion.", "An instability between the calculated wavevectors could be missed, as could a weak one to a uniform strain.", "The Debye temperature is that of a Debye spectrum with the same mean frequency, and can lie far from the usual one, which rests on the sound waves.", "The dispersion's lines are in the reciprocal axes of the conventional cell, and run from Γ up to the wave that doubles the primitive cell. A point with * is interpolated, which is least sure for the lowest branches, and can make a real mode imaginary. At ζ = 0 the longitudinal modes have their shift for that direction. On a superlattice under 10 Å across, a low mode with * can be off by half or more, as one was in our test of HfVGe.", "Wavevectors q are in the reciprocal axes of the conventional cell. After ≡ comes the shortest equivalent one.", "The remaining notes are on the crystal's structure and ground state.", "The gap in r²SCAN is typically 20 to 30% too narrow, by our tests."], "values": {"has_imaginary_modes": false, "highest_frequency_cm-1": 820, "optical_frequencies_at_gamma_cm-1": [90, 93, 98, 104, 108, 117, 124, 141, 146, 148, 168, 170, 175, 190, 195, 228, 230, 231, 234, 249, 271, 297, 300, 315, 317, 318, 327, 331, 334, 339, 352, 375, 378, 382, 386, 398, 409, 456, 472, 486, 541, 551, 591, 592, 606, 658, 658, 677, 677, 767, 812], "highest_longitudinal_frequency_at_gamma_cm-1": 820, "frequencies_at_zone_boundary_cm-1": {"q = (1, 0, 0) ≡ (0, 1, 0)": [53, 53, 83, 88, 89, 96, 103, 113, 116, 128, 132, 137, 137, 138, 165, 177, 190, 201, 227, 228, 232, 235, 257, 276, 301, 301, 304, 307, 314, 315, 337, 343, 357, 375, 376, 377, 382, 398, 422, 451, 476, 501, 504, 522, 571, 585, 595, 612, 677, 677, 691, 713, 772, 814], "q = (0, 0, 1/2)": [55, 55, 55, 55, 77, 77, 113, 113, 121, 121, 144, 144, 148, 148, 180, 180, 211, 211, 230, 230, 236, 236, 264, 264, 298, 298, 317, 317, 321, 321, 336, 336, 341, 341, 376, 376, 395, 395, 427, 427, 458, 458, 531, 531, 587, 587, 606, 606, 660, 660, 677, 677, 809, 809], "q = (1, 0, 1/2) ≡ (0, 1, 1/2)": [63, 63, 84, 84, 88, 88, 105, 105, 112, 112, 136, 136, 153, 153, 165, 165, 196, 196, 227, 227, 232, 232, 267, 267, 302, 302, 302, 302, 312, 312, 340, 340, 373, 373, 376, 376, 383, 383, 441, 441, 493, 493, 512, 512, 574, 574, 606, 606, 677, 677, 694, 694, 799, 799], "q = (1/2, 1/2, 0)": [77, 83, 118, 120, 126, 127, 145, 150, 164, 181, 191, 194, 233, 234, 238, 240, 256, 259, 265, 271, 277, 279, 285, 289, 296, 298, 316, 319, 344, 345, 373, 377, 398, 402, 405, 408, 429, 440, 443, 452, 457, 468, 489, 492, 551, 552, 611, 611, 619, 627, 684, 684, 749, 754], "q = (1/2, 1/2, 1/2)": [81, 81, 119, 119, 127, 127, 148, 148, 172, 172, 193, 193, 233, 233, 240, 240, 260, 260, 268, 268, 278, 278, 288, 288, 292, 292, 317, 317, 345, 345, 377, 377, 402, 402, 405, 405, 427, 427, 452, 452, 466, 466, 489, 489, 552, 552, 611, 611, 622, 622, 684, 684, 752, 752]}, "dispersion_cm-1": {"(ζ, 0, 0)": {"ζ = 0": [0, 0, 0, 90, 93, 98, 104, 108, 117, 124, 141, 146, 151, 168, 170, 175, 190, 195, 230, 231, 234, 242, 249, 271, 300, 303, 317, 318, 326, 327, 331, 334, 352, 372, 375, 382, 386, 398, 409, 456, 472, 486, 527, 541, 551, 591, 592, 606, 658, 659, 677, 754, 767, 812], "ζ = 1/2*": [77, 83, 118, 120, 126, 128, 144, 149, 164, 180, 192, 195, 231, 232, 239, 241, 256, 258, 262, 272, 279, 282, 284, 287, 291, 299, 322, 324, 339, 341, 375, 383, 397, 399, 405, 408, 426, 443, 449, 449, 452, 469, 489, 492, 551, 554, 608, 611, 618, 629, 684, 684, 749, 754], "ζ = 1": [53, 53, 83, 88, 89, 96, 103, 113, 116, 128, 132, 137, 137, 138, 165, 177, 190, 201, 227, 228, 232, 235, 257, 276, 301, 301, 304, 307, 314, 315, 337, 343, 357, 375, 376, 377, 382, 398, 422, 451, 476, 501, 504, 522, 571, 585, 595, 612, 677, 677, 691, 713, 772, 814]}, "(0, ζ, 0)": {"ζ = 0": [0, 0, 0, 90, 93, 98, 104, 110, 117, 124, 141, 148, 150, 169, 174, 175, 195, 210, 228, 230, 231, 237, 249, 273, 297, 300, 315, 317, 318, 331, 331, 334, 339, 353, 375, 378, 382, 392, 409, 450, 472, 486, 510, 551, 552, 592, 597, 635, 659, 677, 677, 717, 767, 820], "ζ = 1/2*": [41, 48, 62, 82, 95, 95, 97, 100, 116, 120, 134, 145, 152, 165, 169, 175, 188, 207, 227, 230, 232, 234, 252, 276, 299, 302, 305, 312, 316, 321, 336, 341, 349, 357, 375, 377, 388, 401, 426, 434, 475, 489, 516, 527, 563, 592, 597, 623, 674, 677, 677, 716, 770, 817], "ζ = 1": [53, 53, 83, 88, 89, 96, 103, 113, 116, 128, 132, 137, 137, 138, 165, 177, 190, 201, 227, 228, 232, 235, 257, 276, 301, 301, 304, 307, 314, 315, 337, 343, 357, 375, 376, 377, 382, 398, 422, 451, 476, 501, 504, 522, 571, 585, 595, 612, 677, 677, 691, 713, 772, 814]}, "(0, 0, ζ)": {"ζ = 0": [0, 0, 0, 90, 93, 98, 108, 109, 117, 124, 141, 146, 148, 168, 170, 186, 190, 218, 228, 230, 231, 234, 262, 271, 297, 300, 315, 318, 321, 327, 334, 339, 340, 352, 375, 378, 386, 394, 398, 450, 456, 472, 509, 541, 587, 591, 605, 606, 658, 662, 677, 677, 805, 812], "ζ = 1/4*": [28, 29, 37, 77, 83, 100, 106, 111, 116, 133, 135, 142, 147, 161, 174, 184, 200, 216, 229, 231, 233, 235, 262, 269, 297, 300, 316, 318, 321, 324, 335, 338, 340, 346, 375, 377, 394, 394, 404, 446, 456, 464, 518, 539, 587, 590, 605, 607, 658, 661, 677, 677, 806, 811], "ζ = 1/2": [55, 55, 55, 55, 77, 77, 113, 113, 121, 121, 144, 144, 148, 148, 180, 180, 211, 211, 230, 230, 236, 236, 264, 264, 298, 298, 317, 317, 321, 321, 336, 336, 341, 341, 376, 376, 395, 395, 427, 427, 458, 458, 531, 531, 587, 587, 606, 606, 660, 660, 677, 677, 809, 809]}}, "density_of_states": {"bin_width_cm-1": 50, "percent_of_modes": [0, 6, 12, 9, 9, 11, 10, 9, 8, 6, 4, 5, 4, 3, 2, 3, 0]}, "mean_frequency_cm-1": 346, "mean_frequency_by_element_cm-1": {"Sr": 147, "Sc": 295, "Al": 454, "O": 414}, "debye_temperature_of_the_mean_frequency_K": 664, "widest_gap_cm-1": 0, "zero_point_energy_meV_per_atom": 64.3, "vibrational_free_energy_meV_per_atom": {"50 K": 64, "100 K": 63, "200 K": 54, "298 K": 37, "600 K": -50, "1000 K": -222}, "vibrational_entropy_J_per_K_mol_atoms": {"50 K": 1.1, "100 K": 4.6, "200 K": 12.7, "298 K": 19.7, "600 K": 34.8, "1000 K": 47.0}, "isochoric_heat_capacity_J_per_K_mol_atoms": {"50 K": 2.7, "100 K": 7.9, "200 K": 15.5, "298 K": 19.4, "600 K": 23.2, "1000 K": 24.3}, "isochoric_specific_heat_at_298_K_J_per_g_K": 0.533, "mean_on_site_force_constant_N_per_m": {"Sr": 135, "Sc": 278, "Al": 404, "O": 186}, "rms_displacement_along_one_axis_at_298_K_Å": {"Sr": 0.082, "Sc": 0.07, "Al": 0.071, "O": 0.08}, "rms_displacement_along_one_axis_at_0_K_Å": {"Sr": 0.039, "Sc": 0.041, "Al": 0.044, "O": 0.056}, "rms_displacement_by_axis_at_298_K_Å": {"Sr": {"a": 0.068, "b": 0.086, "c": 0.089}, "Sc": {"a": 0.062, "b": 0.072, "c": 0.076}, "Al": {"a": 0.061, "b": 0.078, "c": 0.072}, "O": {"a": 0.074, "b": 0.083, "c": 0.083}}}, "structure": {"cell": {"a": 3.256, "b": 14.034, "c": 10.625}, "sites": [["Sr", "4a", 0, 0.1043, 0], ["Sr", "4a", 0, 0.138, 0.3547], ["Sc", "4a", 0, 0.2118, 0.6444], ["Al", "4a", 0, 0.4481, 0.2375], ["O", "4a", 0, 0.0438, 0.6618], ["O", "4a", 0, 0.288, 0.0178], ["O", "4a", 0, 0.3224, 0.2747], ["O", "4a", 0, 0.3506, 0.67], ["O", "4a", 0, 0.497, 0.8839]], "relaxed_in": "r²SCAN", "starting_structure": "a calculated one from the Alexandria database"}, "ground_state": {"method": "r²SCAN", "program": "dft", "energy_above_hull_meV_per_atom": 78, "magnetic_order": "none"}, "notes_on_the_results": {"notes": ["The zone's boundary is listed only where a wave doubles the cell. The softest mode there has 63% of its kinetic energy on Sr, 18% on Sc and 16% on O. Sr moves furthest.", "The spectrum has no gap wider than 6 cm⁻¹.", "The remaining notes are on the crystal's structure and ground state.", "The crystal lies 78 meV per atom above another structure of this formula, one built by analogy with a form of Sr₂ScGaO₅, in space group Ima2."]}, "run_times": {"this_property": ["r²SCAN single point, 37 runs (18 atoms, 64 k-points): 22 to 45 s each on 4 vCPUs, summing to 19 min.", "r²SCAN single point, 108 runs (36 atoms, 32 k-points): 9 to 41 s each on 16 vCPUs, summing to 30 min.", "r²SCAN DFPT permittivity and Born charges with their ground state (18 atoms, 81 k-points, further k-points of its own for the field's response): 13 s on 16 vCPUs (AMD EPYC).", "phonopy, phonon spectrum and thermal properties from given force constants (18 atoms): 6 s on 4 vCPUs (AMD EPYC).", "phonopy, phonon density of states from given force constants (18 atoms): 3 s on 4 vCPUs (AMD EPYC).", "phonopy, phonon dispersion from given force constants (18 atoms): 2 s on 4 vCPUs (AMD EPYC).", "Together these used 9.2 vCPU-hours."]}}